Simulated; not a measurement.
{"formula": "La3YIr8", "space_group": "R3m", "property": "vacancy", "of": {"defect": "Ir vacancy", "site": ["Ir", "3a", 0, 0, 0.8124], "charge": 0}, "method": {"name": "r²SCAN supercell, relaxed in a fixed cell", "program": "dft", "known_error": "In 25 pure metals the vacancy's energy was 0.3 eV from the measured one on average and up to 1.1 eV off; no alloy or metallic compound was checked, and of magnetic compounds only two oxides, whose O vacancies were 0.3 and 0.9 eV too high."}, "notes": ["It is in a supercell of 48 atoms that repeats every 10.8 Å.", "In the compound the chemical potential of Ir is at most its element's, and wherever it is lower, the vacancy costs less by as much.", "An element's sites are numbered in the order in which the structure lists them.", "The values leave out spin–orbit coupling."], "caution": "The crystal's structure or ground state is in some doubt; see the notes after the results.", "values": {"formation_energy_with_its_atom_put_in_its_element_eV": 1.91, "the_same_with_no_atom_moved_eV": 2.15, "element_as": "fcc Ir (space group Fm-3m)", "change_of_net_moment_muB": 0.0}, "structure": {"cell": {"a": 5.419, "c": 26.556}, "sites": [["La", "3a", 0, 0, 0], ["La", "3a", 0, 0, 0.125], ["La", "3a", 0, 0, 0.4999], ["Y", "3a", 0, 0, 0.625], ["Ir", "3a", 0, 0, 0.3122], ["Ir", "3a", 0, 0, 0.8124], ["Ir", "9b", 0.1663, 0.8337, 0.8971], ["Ir", "9b", 0.1673, 0.8327, 0.3945]], "relaxed_in": "r²SCAN", "starting_structure": "a calculated one from the Alexandria database"}, "ground_state": {"method": "r²SCAN", "program": "dft", "energy_above_hull_meV_per_atom": 15, "magnetic_order": "none"}, "notes_on_the_results": {"notes": ["Of the sites that DFT relaxed, the cheapest is Ir2.", "Relaxing moves the nearest atoms: 6 Ir by 0.05 Å outwards; 6 La by 0.04 Å inwards.", "A learned potential (PET-OMat) gave DFT its first guesses, and found no other low minimum by pushing the atoms around this vacancy. Also relaxed: Ir4, 0.14 eV higher (its largest move is La's 0.11 Å); Ir3, 0.24 eV higher (its largest move is Ir's 0.13 Å); Ir1, 0.38 eV higher (its largest move is La's 0.12 Å). Part of that comparison is only on the relaxation's coarser k-points.", "The remaining notes are on the crystal's structure and ground state.", "Spin–orbit coupling takes the ground state's density of states at the Fermi level from 0.35 to 0.59 per eV per atom. So large a change may come from a sharp peak, and is then unreliable."]}, "run_times": {"this_property": ["The learned potential PET-OMat, relaxations of a supercell with a vacancy (47 atoms, 4 defect positions): 34 s on 16 vCPUs (AMD EPYC).", "r²SCAN relaxation in a fixed cell, 5 runs (16 k-points): from 20 s (48 atoms, 4 steps) to 52 s (47 atoms, 5 steps) on 16 vCPUs (AMD EPYC), summing to 2.8 min.", "r²SCAN single point, 13 runs: from 16 s (47 atoms, 16 k-points) to 3.5 min (47 atoms, 196 k-points) on 16 vCPUs (AMD EPYC), summing to 12 min.", "r²SCAN single point, 3 runs: from 9 s (12 atoms, 64 k-points) to 44 s (47 atoms, 16 k-points) on 4 vCPUs (Intel Xeon), summing to 96 s.", "Together these used 4.2 vCPU-hours.", "Its runs, timed or not, include those on the perfect crystal, but not any shared ones behind its element's energy."]}}